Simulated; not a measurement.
{"formula": "CCl3F", "space_group": "Pbca", "property": "refractive index and optical absorption", "method": {"name": "r²SCAN+rVV10 by independent particles, moved to HSE06's gap, without excitons, local fields, phonons or spin–orbit coupling", "program": "dft", "known_error": "In our tests on three crystals of molecules or rare-gas atoms the refractive index was 6 to 9% too high, partly because their relaxed cells are denser than the measured ones."}, "notes": ["The onsets rest on HSE06's gap, which is too narrow in such crystals, and leave out excitons, which lower a real edge and so take back much of that error, or reverse it. In our two tests, that gap lay 0.3 and 0.4 eV above the measured edge of absorption.", "Coordinates of k are in the reciprocal axes of the conventional cell.", "The remaining notes are on the crystal's structure and ground state.", "In a crystal of molecules, the gap in r²SCAN+rVV10 was typically 35 to 45% narrower than by G₀W₀ in our tests."], "structure": {"cell": {"a": 5.91, "b": 9.607, "c": 14.97}, "sites": [["C", "8c", 0.1069, 0.0838, 0.1436], ["Cl", "8c", 0.0274, 0.0754, 0.8307], ["Cl", "8c", 0.0624, 0.6842, 0.4298], ["Cl", "8c", 0.1241, 0.5542, 0.0957], ["F", "8c", 0.1353, 0.156, 0.2194]], "relaxed_in": "r²SCAN+rVV10", "starting_structure": "a calculated one from the Materials Project"}, "values": {"refractive_index_at_long_wavelengths": 1.64, "electronic_permittivity": 2.69, "refractive_index_at_589_nm": 1.66, "refractive_index_at_589_nm_by_polarisation": {"along a": 1.7, "along b": 1.66, "along c": 1.61}, "birefringence_at_long_wavelengths": 0.076, "birefringence_at_589_nm": 0.081, "abbe_number": 55, "onset_of_direct_absorption_at_1_per_μm_eV": 6.58, "onset_above_band_gap_eV": 0.26, "onset_of_direct_absorption_at_10_per_μm_eV": 7.02, "direct_absorption_at_589_nm_per_μm": 0, "efficiency_of_an_ideal_solar_cell_0.5_μm_thick_by_direct_absorption_percent": 0.0}, "ground_state": {"method": "r²SCAN+rVV10", "program": "dft", "energy_above_hull_meV_per_atom": 20, "magnetic_order": "none"}, "notes_on_the_results": {"notes": ["Every transition is moved up by 1.26 eV, which makes the least direct gap 6.33 eV, as in HSE06. That is also its band gap.", "The transition across r²SCAN+rVV10's least direct gap, at a point near k = (0.4, 0, 0), is weak: its Kane energy 2|p|²/m is 0.02 eV, as a mean over polarisations (0.02 along a, 0.03 along b and 0.01 along c). That is summed over the 3 transitions within about 0.03 eV of the lowest. The first transition at that point whose mean Kane energy is 1 eV or more lies 1.60 eV higher.", "Some polarisation reaches 1 per μm at 6.55 eV, and at 6.65 eV all of them do, a spread of 0.10 eV. By axis, it is first reached at 6.55 eV along a, 6.61 eV along b and 6.65 eV along c.", "Up to 13 eV, the mean ε₂, smoothed by 0.1 eV, has 5 peaks, of which the lowest in energy and the most prominent are 0.75 at 7.2 eV, 1.8 at 8.2 eV, 5.3 at 9.8 eV and 3.3 at 11.4 eV."]}, "run_times": {"this_property": ["HSE06 single point with band energies (40 atoms, 8 k-points, bands at 5 k-points): 42 s on 32 vCPUs (Intel Xeon).", "r²SCAN+rVV10 single point with independent-particle optics (40 atoms, 24 k-points, 12-point k-mesh for the optics, 288 bands, k·p interpolation between the k-points): 27 s on 16 vCPUs (AMD EPYC).", "r²SCAN+rVV10 single point with independent-particle optics (40 atoms, 24 k-points, 1 k-point for the optics, 93 empty bands): 17 s on 16 vCPUs (AMD EPYC).", "Together these used 34 vCPU-minutes."]}}